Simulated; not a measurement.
{"formula": "Y6NiAs2", "space_group": "P-62m", "property": "a calculation that gave no result", "of": {"calculation": "magnetocrystalline anisotropy", "settings": {"functional": "r2SCAN", "self-consistent": false}}, "method": {"name": "magnetocrystalline anisotropy, for the crystal as relaxed in r²SCAN", "program": "dft"}, "notes": ["The remaining notes are on the crystal's structure and ground state.", "r²SCAN can give a metal moments that are too large, or that the real one lacks, and can choose the wrong order."], "structure": {"cell": {"a": 7.988, "c": 4.028}, "sites": [["Y", "3f", 0.4123, 0, 0], ["Y", "3g", 0.7552, 0, 0.5], ["Ni", "1a", 0, 0, 0], ["As", "2d", "1/3", "2/3", 0.5]], "relaxed_in": "r²SCAN", "starting_structure": "a calculated one from the Alexandria database"}, "ground_state": {"method": "r²SCAN", "program": "dft", "energy_above_hull_meV_per_atom": 88, "magnetic_order": "ferromagnetic"}, "notes_on_the_results": {"notes": ["The anisotropy is not settled, since the spins' response to spin–orbit coupling could not be solved."]}, "run_times": {"this_calculation": ["r²SCAN single point with force-theorem magnetic anisotropy, stopped by an error (9 atoms, 225 k-points, spin-polarised): 72 s on 16 vCPUs (Intel Xeon)."]}}